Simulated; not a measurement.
{"formula": "NaLaTiO4", "space_group": "P4/nmm", "property": "orbital make-up of the electronic states", "method": {"name": "r²SCAN, with Löwdin's projections of the states", "program": "our DFT code", "known_error": "In our tests on 61 crystals, our DFT code and VASP agreed within 0.05 eV on a centre and 1 point on a share nine times in ten, but another choice of orbitals often changes a share by 10 to 60% of itself, and typically moves a centre by 0.1 eV, or by 0.3 for an early metal's d and 0.7 for a metal's p."}, "notes": ["Our DFT code projects the states on free atoms' orbitals, made orthogonal by Löwdin's method, and our own script averages over energy, so counts and shares are approximate.", "A shell's centre is the mean energy of the middle 80% of its filled states, over all its element's atoms, and its marks are the means around their 10% and 90% points. Its count includes its share of the bonds, so a formally empty shell has one too.", "What a shell has below the lowest energy that is counted, as in the 2s bands of N, O and F, is left out, so its count can be short.", "Energies are from the valence-band top, and states are counted down to −12 eV. A shell may have gaps between its marks, so its centre is a mean and needn't be a level. Weight in a distant band can pull a mark far out, and the centre too.", "The shares of the highest filled and the lowest empty state are means over any states that are degenerate with them. Those within 0.3 eV can differ, since a flatter band nearby can outweigh that state.", "The rest of the states lies in shells that aren't named, such as most elements' outer s, or in no orbital, as between the atoms. Most metals' empty p shells aren't projected on, so their neighbours' counts and shares take in part of that weight.", "The d shell of La is wide enough to take in part of the neighbours' states, so its weight in the filled states can be too high.", "The f shell of La is empty in the free atom, so its count is mixed in from other states, and its weight in the filled states depends much on the projection.", "The remaining notes are on the crystal's structure and ground state.", "In a wide-gap oxide of Ti, V, Nb, Ta, Mo or W, the gap in r²SCAN is typically 0 to 15% below the measured edge of absorption, by our tests."], "structure": {"origin_choice": 2, "cell": {"a": 3.756, "c": 13.123}, "sites": [["Na", "2c", 0.25, 0.25, 0.0832], ["La", "2c", 0.25, 0.25, 0.3898], ["Ti", "2c", 0.25, 0.25, 0.777], ["O", "2c", 0.25, 0.25, 0.5709], ["O", "2c", 0.25, 0.25, 0.9094], ["O", "4f", 0.75, 0.25, 0.2593]], "relaxed_in": "r²SCAN", "starting_structure": "a calculated one from the Materials Project"}, "values": {"filled_shells": {"La 5d": {"electrons_per_atom": 1.1, "centre_eV": -2.01, "lower_mark_eV": -3.7, "upper_mark_eV": -0.8}, "La 4f": {"electrons_per_atom": 0.2, "centre_eV": -1.15, "lower_mark_eV": -3.1, "upper_mark_eV": -0.3}, "Ti 3d": {"electrons_per_atom": 2.0, "centre_eV": -2.98, "lower_mark_eV": -3.9, "upper_mark_eV": -1.5}, "O 2p": {"electrons_per_atom": 4.9, "centre_eV": -1.86, "lower_mark_eV": -3.7, "upper_mark_eV": -0.5}}, "shares_within_0.3_eV_of_the_valence_band_top_percent": {"O 2p": 91, "La 4f": 2, "La 5d": 2, "Ti 3d": 1, "the rest": 4}, "shares_within_0.3_eV_of_the_conduction_band_bottom_percent": {"Ti 3d": 94, "O 2p": 3, "La 5d": 1, "La 4f": 1}, "shares_of_the_highest_filled_state_percent": {"O 2p": 91, "La 5d": 2, "La 4f": 1, "Ti 3d": 1, "the rest": 5}, "shares_of_the_lowest_empty_state_percent": {"Ti 3d": 97, "La 5d": 1, "La 4f": 1}}, "ground_state": {"method": "r²SCAN", "program": "our DFT code", "energy_above_hull_meV_per_atom": 2, "magnetic_order": "none"}, "run_times": {"this_property": ["Our DFT code, r²SCAN single point with density of states (14 atoms, 147 k-points, 1,125-point k-mesh for the density of states): 11 s on 16 vCPUs (AMD EPYC)."]}}